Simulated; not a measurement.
{"formula": "La7RuCl12", "space_group": "R-3", "property": "relaxed structure and formation energy", "method": {"name": "r²SCAN+rVV10", "program": "dft", "known_error": "On compounds with a large volume per atom in our tests, it missed measured formation enthalpies by 0.06 eV per atom and volumes by 1.7% on average. Its competing phases and elements may have used any of our builds. Put on one zero, their energies agreed within 0.13 meV per atom in nine of ten, but about one magnetic run in fifty ended in another state."}, "notes": ["A learned potential took the relaxation's first steps, and DFT finished it. No distortion of lower symmetry was looked for, except any that an order of spins or orbitals brings, so the crystal may be unstable against one.", "The hull is built from a list of measured and predicted phases of these elements, in the same method. Most of those were relaxed by a learned potential and then loosely by DFT, which in a few left the potential's cell as it was.", "In our tests the cohesive energies of 22 transition metals missed by 0.4 eV per atom on average, and a compound carries its elements' errors in proportion.", "A label such as La1 counts that element's sites, in the structure's order.", "The formation energy is relative to double hcp La, hcp Ru and Cl₂ molecules.", "Our list of phases has no other structure of this formula, so none was compared.", "Its gap is called direct or indirect in the zone of the magnetic cell, which is twice as large as the crystal's primitive cell and folds its bands.", "r²SCAN+rVV10 can choose the wrong magnetic order, or give one to a crystal that really has none."], "caution": "Some of these results are doubtful; see the notes after them.", "values": {"formation_energy_eV_per_atom": -2.301, "energy_above_hull_meV_per_atom": 88, "cohesive_energy_eV_per_atom": 4.9, "band_gap_eV": 0.29, "gap_is_direct": false, "least_direct_gap_eV": 0.3, "density_g_per_cm3": 3.95, "volume_Å3_per_atom": 31.52, "magnetic_order": "antiferromagnetic", "kind_of_order_is_decided_in_this_method": false, "net_moment_μB_per_formula_unit": 0.0, "dimensions_of_bonding": 3, "is_polar": false, "nearest_neighbours_Å": {"La–Ru": 2.8, "La–Cl": 2.88}, "neighbours": {"La1": "6 Cl at 2.90 Å and 6 La at 3.95 Å [LaCl₆ octahedron, angles 83 to 97°]", "La2": "1 Ru at 2.80 Å, 5 Cl at 2.88 to 3.00 Å and 5 La (2 at 3.90, 1 at 3.95 and 2 at 4.03 Å)", "Ru": "6 La at 2.80 Å [octahedron]", "Cl1": "3 La (1 at 2.88, 1 at 2.92 and 1 at 2.99 Å)", "Cl2": "3 La (1 at 2.90, 1 at 2.95 and 1 at 3.00 Å)"}, "lowest_mixture_of_other_formulas": [{"formula": "La6RuCl11", "space_group": "C2/m", "share_of_atoms": 0.9, "formation_energy_eV_per_atom": -2.437, "structure_is_by_analogy": true}, {"formula": "LaCl", "space_group": "P6_3/mmc", "share_of_atoms": 0.1, "formation_energy_eV_per_atom": -1.954, "structure_is_by_analogy": true}], "energy_above_that_mixture_meV_per_atom": 88}, "structure": {"cell": {"a": 14.895, "c": 9.845}, "sites": [["La", "3a", 0, 0, 0], ["La", "18f", 0.0337, 0.165, 0.3304], ["Ru", "3b", 0, 0, 0.5], ["Cl", "18f", 0.0294, 0.5773, 0.16], ["Cl", "18f", 0.0399, 0.184, 0.8506]], "relaxed_in": "r²SCAN+rVV10", "before_relaxation": {"source": "a calculated one from the Alexandria database", "space_group": "R-3", "cell": {"a": 15.109, "c": 10.796}, "sites": [["La", "3a", 0, 0, 0], ["La", "18f", 0.0325, 0.168, 0.3533], ["Ru", "3b", 0, 0, 0.5], ["Cl", "18f", 0.0251, 0.5753, 0.1533], ["Cl", "18f", 0.0338, 0.1575, 0.8323]]}}, "notes_on_the_results": {"notes": ["Its opposed spins lie so far apart that its lead over parallel ones probably comes from another filling of the orbitals, and not from their coupling, so the kind of order isn't decided.", "The crystal's relaxation moved far from the starting structure.", "Through its 6 Cl, La1 shares edges with 6 La. Through its 5 Cl, La2 shares edges with 2 La, and corners with 6 La (La–Cl–La 82 to 170°). That count leaves out Ru.", "Against the structure on which the magnetic orders were first compared, the lowest one's relaxation shifts atoms by up to 0.06 Å.", "In r²SCAN+rVV10, a gap as narrow as this crystal's is often half the real one, or less."]}, "run_times": {"relaxation_and_ground_state": ["The learned potential PET-MAD, first guess at the structure, which DFT may not use (20 atoms): 13 s on 4 vCPUs (AMD EPYC).", "r²SCAN+rVV10 single point, 19 runs: from 5 s (20 atoms, 54 k-points, light settings) to 99 s (20 atoms, 54 k-points, spin-polarised, light settings) on 16 vCPUs, summing to 9.6 min.", "r²SCAN+rVV10 relaxation, 3 runs: from 23 s (20 atoms, 4×4×4 k-mesh, 6 steps) to 3.2 min (20 atoms, 4×4×4 k-mesh, spin-polarised, 11 steps) on 16 vCPUs (Intel Xeon), summing to 4.7 min.", "r²SCAN+rVV10 single point with band energies, 2 runs (40 atoms, 81 k-points, spin-polarised): 54 s (bands at 36 k-points) and 73 s (bands at 42 k-points) on 16 vCPUs (AMD EPYC).", "Together these used 4.4 vCPU-hours."]}}